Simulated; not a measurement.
{"formula": "La3Ta2N6", "space_group": "I4/mmm", "property": "thermal expansion", "method": {"name": "the quasi-harmonic approximation to first order (Grüneisen's relation), by finite displacements in r²SCAN", "program": "The DFT code for the forces and stresses, with our own scripts for the phonons and their sums", "known_error": "In our test of r²SCAN on 24 metals, mostly elements, the mean coefficient near 300 K was typically 10% from the measured one, and nine in ten were within 27%, while along an axis r²SCAN and PBEsol differed by up to 7 × 10⁻⁶/K in seven metals, and by 17 in a layered one."}, "notes": ["The phonons are frozen waves at 3 special wavevectors, in supercells of up to 44 atoms, with the crystal pulled and pushed by up to 0.8%.", "The modes and the stiffness are kept as at 0 K, so above 300 K a real crystal's coefficient usually rises further than these do.", "The full quasi-harmonic approximation, which lets the crystal soften as it swells, is no surer than the first order. Here the full approximation takes each frequency as a straight line in the strain. In our test on seven cubic crystals, a fifth to a third of its rise over the first-order value came from that simplification.", "The middle third of the modes may mix unlike ones, so its mean frequency may be that of none of them.", "The listed modes are at the volume of 0 K, and their Grüneisen parameters are for pressure from all sides. A single mode's is less sure than a group's, above all at a low frequency.", "In a metal the axes are much less sure than their mean.", "Left out are defects, melting and other changes of phase, and any anharmonicity beyond the modes' shift with strain.", "A mean coefficient is over the directions, and at one temperature unless a range is named. The bulk moduli are Reuss's bound. Those at 0 and 300 K are the static lattice's at those temperatures' volumes, so they have only the softening that comes from swelling. The modes are grouped by frequency, and their Grüneisen parameters are weighted by heat capacity. Those, the thermal pressures and any compliances are at the volume of 0 K with zero-point motion, and the mean coefficient is the thermal pressure over three times the modulus there.", "Wavevectors q are in the reciprocal axes of the conventional cell.", "The values leave out spin–orbit coupling."], "structure": {"cell": {"a": 4.07, "c": 20.177}, "sites": [["La", "2a", 0, 0, 0], ["La", "4e", 0, 0, 0.1805], ["Ta", "4e", 0, 0, 0.3988], ["N", "4e", 0, 0, 0.3024], ["N", "8g", 0, 0.5, 0.0861]], "relaxed_in": "r²SCAN", "starting_structure": "a measured one from the Crystallography Open Database"}, "values": {"mean_linear_expansion_at_300_K_1e-6_per_K": 8.1, "expansion_by_axis_at_300_K_1e-6_per_K": {"a": 6.4, "b": 6.4, "c": 11.5}, "thermal_pressure_by_axis_at_300_K_MPa_per_K": {"a": 4.0, "b": 4.0, "c": 4.3}, "compliances_at_0_K_per_TPa": {"S11 + S12": 2.75, "S13": -1.04, "S33": 4.59}, "mean_linear_expansion_by_temperature_1e-6_per_K": {"100 K": 5.3, "200 K": 7.2, "300 K": 8.1, "400 K": 8.6, "500 K": 8.8, "700 K": 9.1, "1000 K": 9.2, "1300 K": 9.3}, "mean_linear_expansion_from_300_to_1000_K_1e-6_per_K": 8.9, "fully_quasi_harmonic_expansion_at_300_K_1e-6_per_K": 8.6, "mean_gruneisen_parameter_at_300_K": 1.84, "mean_frequency_by_third_of_the_modes_cm-1": {"lowest": 100, "middle": 233, "highest": 561}, "gruneisen_parameter_by_third_of_the_modes": {"lowest": 2.5, "middle": 1.7, "highest": 1.1}, "part_of_mean_expansion_by_third_of_the_modes_1e-6_per_K": {"lowest": 4.3, "middle": 2.7, "highest": 1.1}, "thermal_pressure_at_300_K_MPa_per_K": 4.1, "zero_point_swelling_percent_of_volume": 0.48, "volume_at_300_K_Å3_per_atom": 15.34, "density_at_300_K_g_per_cm3": 8.49, "static_bulk_modulus_GPa": 171, "bulk_modulus_at_0_K_GPa": 168, "bulk_modulus_at_300_K_GPa": 165, "heat_capacity_at_constant_pressure_at_300_K_J_per_K_mol_atoms": 20.8, "specific_heat_at_300_K_J_per_g_K": 0.265, "electrons_part_of_heat_capacity_J_per_K_mol_atoms": 0.1, "calculated_wavevectors": [{"at": "q = (0, 0, 1/2)", "percent_of_zone": 25.0, "modes_as_cm-1_and_gruneisen_parameter": [[24, 0.9], [24, 0.9], [44, 1.8], [65, 1.8], [65, 1.8], [91, 3.9], [91, 3.9], [118, 1.7], [118, 2.7], [118, 2.7], [135, 2.7], [140, 2.5], [140, 2.5], [151, 2.5], [170, 2.18], [228, 0.56], [228, 0.56], [249, 1.27], [249, 1.27], [279, 1.87], [279, 1.87], [304, 1.95], [304, 1.95], [312, 1.34], [353, 1.4], [388, 0.83], [417, 0.89], [610, 1.58], [610, 1.58], [610, 1.57], [610, 1.57], [677, 0.95], [713, 0.66]]}, {"at": "q = (1/2, 0, 0)", "percent_of_zone": 50.0, "modes_as_cm-1_and_gruneisen_parameter": [[81, 1.3], [83, 4.6], [96, 2.2], [97, 2.1], [101, 3.0], [103, 2.3], [117, 2.0], [117, 2.5], [121, 1.2], [122, 1.2], [129, 2.4], [152, 2.0], [160, 2.1], [192, 1.8], [196, 1.75], [237, 1.9], [239, 0.5], [239, 0.48], [254, 1.72], [331, 1.02], [364, 0.77], [375, 0.66], [395, 0.61], [400, 1.12], [418, 1.18], [435, 0.72], [465, 0.92], [572, 1.92], [579, 1.88], [664, 0.97], [666, 1.03], [791, 1.34], [811, 1.27]]}, {"at": "q = (1/2, 1/2, 1/2)", "percent_of_zone": 25.0, "modes_as_cm-1_and_gruneisen_parameter": [[77, 4.9], [77, 4.9], [86, 5.0], [86, 5.0], [98, 3.5], [101, 1.1], [101, 1.1], [125, 1.6], [132, 2.6], [132, 2.6], [134, 1.4], [162, 1.9], [163, 5.8], [176, 0.96], [178, 1.76], [178, 1.76], [199, 4.55], [265, 1.15], [265, 1.15], [279, 1.18], [279, 1.18], [352, 0.34], [352, 0.34], [373, 0.27], [373, 0.27], [522, 0.82], [554, 0.94], [644, 1.89], [646, 1.88], [653, 0.99], [654, 1.0], [862, 1.24], [884, 1.2]]}]}, "measured": ["Measured: volume 15.38 Å³/atom (293 K, diffraction)."], "ground_state": {"method": "r²SCAN", "program": "dft", "energy_above_hull_meV_per_atom": 0, "magnetic_order": "none"}, "notes_on_the_results": {"notes": ["As a check, a set that samples the zone more coarsely (one special wavevector, in a supercell of 22 atoms) gives a mean coefficient of 7.3 × 10⁻⁶/K and a mean Grüneisen parameter of 1.67, both at 300 K. Along an axis the two sets' coefficients differ by up to 1.3 × 10⁻⁶/K. Both sets were chosen by the learned potentials PET-MAD and PET-OMat, which give 10.3 and 9.3 × 10⁻⁶/K for the mean coefficient at 300 K, on structures that the potentials relaxed and DFT didn't.", "In the coarser set of wavevectors, the Grüneisen parameters of the groups of modes differ by up to 0.29, and their mean frequencies by up to 7%.", "No mode at these wavevectors has a negative Grüneisen parameter.", "In DFT the crystal has no imaginary mode at the wavevectors that were calculated for these numbers, near the volume that zero-point motion gives it. The electrons are smeared by 0.25 eV, which can hide an instability that comes from states near the Fermi level. The crystal is stable throughout the zone in the learned potentials PET-MAD and PET-OMat, on structures that the potentials relaxed and DFT didn't.", "A separate calculation of its harmonic spectrum, by frozen waves, found no imaginary mode at its own wavevectors."]}, "run_times": {"this_property": ["The learned potential PET-MAD, relaxation, and quasi-harmonic phonons in supercells (11-atom unit cell): 2.1 min on 4 vCPUs (AMD EPYC).", "The learned potential PET-OMat, relaxation, and quasi-harmonic phonons in supercells (11-atom unit cell): 93 s on 4 vCPUs (AMD EPYC).", "r²SCAN single point, 18 runs (11 atoms, 512 k-points): 13 to 26 s each on 4 vCPUs (AMD EPYC), summing to 5.8 min.", "r²SCAN single point, 104 runs: from 14 s (22 atoms, 84 k-points) to 62 s (44 atoms, 56 k-points) on 16 vCPUs, summing to 57 min.", "Together these used 16 vCPU-hours."]}}